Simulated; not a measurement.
{"formula": "SrAg2RhF8", "space_group": "P2/m", "property": "relaxed structure and formation energy", "method": {"name": "r²SCAN", "program": "dft", "known_error": "On oxides and halides in our tests, it missed measured formation enthalpies by 0.07 eV per atom and volumes by 1% on average. Its competing phases and elements may have used one too. Put on one zero, their energies agreed within 0.13 meV per atom in nine of ten, but about one magnetic run in fifty ended in another state."}, "notes": ["A learned potential took the relaxation's first steps, and DFT finished it. No distortion of lower symmetry was looked for, except any that an order of spins or orbitals brings, so the crystal may be unstable against one.", "The hull is built from a list of measured and predicted phases of these elements, in the same method. Most of those were relaxed by a learned potential and then loosely by DFT, which in a few left the potential's cell as it was.", "In our tests the cohesive energies of 22 transition metals missed by 0.4 eV per atom on average, and a compound carries its elements' errors in proportion.", "The states at the Fermi level are averaged over about 0.1 eV.", "A label such as F1 counts that element's sites, in the structure's order.", "The formation energy is relative to fcc Ag, fcc Sr (ferromagnetic in r²SCAN, unlike the real metal; the moments lower that metal by about 8 meV per Sr atom), fcc Rh and F₂ molecules.", "Our list of phases has no other structure of this formula, so none was compared.", "Without a U, r²SCAN can turn an insulating oxide or halide with moments into a metal.", "r²SCAN can give a metal moments that are too large, or that the real one lacks, and can choose the wrong order."], "structure": {"cell": {"a": 4.327, "b": 7.298, "c": 5.44, "beta": 96.98}, "sites": [["Ag", "2i", 0, 0.2566, 0], ["Sr", "1g", 0.5, 0, 0.5], ["Rh", "1h", 0.5, 0.5, 0.5], ["F", "2m", -0.0051, 0, 0.2472], ["F", "2n", 0.1096, 0.5, 0.281], ["F", "4o", 0.4109, 0.2957, 0.7183]], "relaxed_in": "r²SCAN", "before_relaxation": {"source": "a calculated one from the Alexandria database", "space_group": "P2/m", "cell": {"a": 4.514, "b": 7.358, "c": 5.572, "beta": 95.55}, "sites": [["Ag", "2i", 0, 0.2561, 0], ["Sr", "1g", 0.5, 0, 0.5], ["Rh", "1h", 0.5, 0.5, 0.5], ["F", "2m", 0.0261, 0, 0.25], ["F", "2n", 0.1316, 0.5, 0.278], ["F", "4o", 0.3921, 0.2948, 0.7106]]}}, "values": {"formation_energy_eV_per_atom": -2.185, "energy_above_hull_meV_per_atom": 34, "cohesive_energy_eV_per_atom": 3.85, "band_gap_eV": 0.0, "states_at_fermi_level_per_eV_per_atom": 0.36, "unenhanced_sommerfeld_coefficient_mJ_per_K2_per_mol_of_atoms": 0.86, "density_g_per_cm3": 5.44, "volume_Å3_per_atom": 14.21, "magnetic_order": "ferromagnetic", "kind_of_order_is_decided_in_this_method": true, "net_moment_μB_per_formula_unit": 1.0, "dimensions_of_bonding": 3, "is_polar": false, "nearest_neighbours_Å": {"Rh–F": 1.95, "Ag–F": 2.31, "Sr–F": 2.44}, "neighbours": {"Ag": "8 F (6 at 2.31 to 2.50 and 2 at 2.82 Å) [distorted AgF₈ cube]", "Sr": "8 F (2 at 2.44, 4 at 2.52 and 2 at 2.68 Å)", "Rh": "6 F (2 at 1.95 and 4 at 1.97 Å) [RhF₆ octahedron, angles 81 to 99°]", "F1": "2 Ag at 2.31 Å and 2 Sr at 2.44 and 2.68 Å", "F2": "1 Rh at 1.95 Å and 2 Ag at 2.35 Å", "F3": "1 Rh at 1.97 Å, 2 Ag at 2.50 and 2.82 Å and 1 Sr at 2.52 Å"}, "shortest_distances_of_other_pairs_Å": {"Ag–Ag": 3.55, "Sr–Rh": 3.65, "Ag–Rh": 3.72, "Ag–Sr": 3.76}, "lowest_mixture_of_other_formulas": [{"formula": "Sr2RhF7", "space_group": "P2_1/c", "share_of_atoms": 0.417, "formation_energy_eV_per_atom": -3.289, "structure_is_from": "the Materials Project"}, {"formula": "Ag6RhF12", "space_group": "R-3", "share_of_atoms": 0.396, "formation_energy_eV_per_atom": -1.413, "structure_is_from": "Alexandria"}, {"formula": "Ag2RhF6", "space_group": "P4_2/mnm", "share_of_atoms": 0.188, "formation_energy_eV_per_atom": -1.543, "structure_is_from": "OQMD"}], "energy_above_that_mixture_meV_per_atom": 34}, "notes_on_the_results": {"notes": ["Through its 8 F, Ag shares edges with 4 Ag, 4 Sr and 2 Rh, and corners with 2 Rh. Through its 8 F, Sr shares edges with 8 Ag, 2 Sr and 2 Rh. Through its 6 F, Rh shares edges with 4 Ag and 2 Sr, and corners with 4 Ag.", "Its Fermi level lies about 0.3 eV below a gap of about 2.0 eV, with 1 hole between them for every 12 atoms."]}, "run_times": {"relaxation_and_ground_state": ["The learned potential PET-MAD, first guess at the structure, which DFT may not use (12 atoms): 11 s on 4 vCPUs (Intel Xeon).", "r²SCAN single point, 2 runs (12 atoms): 15 s (60 k-points, spin-polarised) and 17 s (168 k-points, light settings) on 4 vCPUs (AMD EPYC).", "r²SCAN single point, 26 runs (spin-polarised): from 10 s (12 atoms, 168 k-points, light settings) to 86 s (24 atoms, 288 k-points) on 16 vCPUs, summing to 8.8 min.", "r²SCAN relaxation, 4 runs (spin-polarised): from 23 s (12 atoms, 216 k-points, 6 steps) to 72 s (24 atoms, 120 k-points, 4 steps) on 16 vCPUs (AMD EPYC), summing to 3.6 min.", "r²SCAN single point with band energies, 3 runs (12 atoms, 576 k-points, spin-polarised): from 22 s (bands at 10 k-points) to 63 s (bands at 386 k-points) on 16 vCPUs, summing to 1.9 min.", "Together these used 3.9 vCPU-hours."]}}